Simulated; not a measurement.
{"formula": "ZrCr2Al4", "space_group": "I4/mmm", "property": "magnetic moments under pressure", "method": {"name": "r²SCAN, from cells of slightly less and more volume with the shape and atoms relaxed, at 0 K", "program": "dft", "known_error": "In our tests of r²SCAN on three strongly magnetic metals, the net moment's fall with pressure was within 12% of the measured one in two of them, but three times too small in YFe₂, and in 29 crystals whose d ln m/d ln V was 1 or more, another meta-GGA found no magnetic order in half, and typically differed by a factor of two in the rest."}, "notes": ["The remaining notes are on the crystal's structure and ground state.", "r²SCAN puts the magnetic metals Cr, Fe and Co too low in energy beside many of their compounds, so one that has been made can seem unstable, most of all where that element is among its competing phases.", "r²SCAN can give a metal moments that are too large, or that the real one lacks, and can choose the wrong order."], "values": {"log_moment_slope_with_log_volume": 1.24, "hydrostatic_bulk_modulus_GPa": 106}, "structure": {"cell": {"a": 6.594, "c": 5.106}, "sites": [["Zr", "2a", 0, 0, 0], ["Cr", "4d", 0, 0.5, 0.25], ["Al", "8h", 0.3046, 0.3046, 0]], "relaxed_in": "r²SCAN", "starting_structure": "a calculated one from the Alexandria database"}, "ground_state": {"method": "r²SCAN", "program": "dft", "energy_above_hull_meV_per_atom": 68, "magnetic_order": "antiferromagnetic"}, "notes_on_the_results": {"notes": ["With 2% less and more volume (steps of 0.02 in ln V), and the shape and atoms relaxed, in the same magnetic order, the pressure changes by +2.20 and −2.03 GPa, which is a bulk modulus of 106 GPa. Each 1% of volume changes a by 0.33% and c by 0.34%.", "The integral of the spin density's size, which is 1.03 μB per atom, changes by −2.53% when squeezed and by +2.41% when stretched, so d ln m/d ln V is 1.24."]}, "run_times": {"this_property": ["r²SCAN relaxation in a fixed cell, 5 runs (14 atoms, 384 k-points, spin-polarised): from 16 s (2 steps) to 40 s (1 step) on 16 vCPUs (Intel Xeon), summing to 2.0 min."]}}